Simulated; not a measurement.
{"formula": "BaSn2S5", "space_group": "Pccn", "property": "band gap under pressure", "method": {"name": "r²SCAN+rVV10, from cells of slightly less and more volume with the shape and atoms relaxed, at 0 K", "program": "dft", "known_error": "In our tests of r²SCAN on nine mostly stiff crystals without moments, the gap's dE/d ln V was on average 1.0 eV from the measured one and its dE/dP 7 meV per GPa, though a soft crystal's error per GPa can be many times that."}, "notes": ["The slopes leave out spin–orbit coupling, which can change them.", "The remaining notes are on the crystal's structure and ground state.", "The gap in r²SCAN+rVV10 is typically 20 to 30% too narrow, by our tests."], "caution": "Some of these results are doubtful; see the notes after them.", "structure": {"cell": {"a": 6.673, "b": 10.693, "c": 11.352}, "sites": [["Ba", "4c", 0.25, 0.25, 0.1979], ["Sn", "8e", 0.2463, 0.5597, 0.4716], ["S", "4d", 0.25, 0.75, 0.3438], ["S", "8e", 0.0499, 0.5287, 0.6505], ["S", "8e", 0.0708, 0.1357, 0.4364]], "relaxed_in": "r²SCAN+rVV10", "starting_structure": "a measured one from the Crystallography Open Database"}, "values": {"gap_slope_with_pressure_meV_per_GPa": 7.5, "gap_slope_with_log_volume_eV": -0.28, "least_direct_gap_slope_with_log_volume_eV": -0.43, "hydrostatic_bulk_modulus_GPa": 37.6}, "ground_state": {"method": "r²SCAN+rVV10", "program": "dft", "energy_above_hull_meV_per_atom": 6, "band_gap_eV": 1.97, "band_gap_with_spin_orbit_eV": 1.97, "magnetic_order": "none"}, "notes_on_the_results": {"notes": ["With 2% less and more volume (steps of 0.02 in ln V), and the shape and atoms relaxed, the pressure changes by +0.80 and −0.70 GPa, which is a bulk modulus of 37.6 GPa. Each 1% of volume changes a by 0.17%, b by 0.24% and c by 0.59%.", "The r²SCAN+rVV10 gap changes by +5 meV when squeezed and by −6 meV when stretched, so dE/d ln V is −0.28 eV and dE/dP is 7.5 meV per GPa.", "The least direct gap changes by +9 meV when squeezed and by −8 meV when stretched, so its dE/d ln V is −0.43 eV and its dE/dP is 11.4 meV per GPa.", "A slope of under 1 eV in the volume is within the method's error, so even its sign is unsure."]}, "run_times": {"this_property": ["r²SCAN+rVV10 relaxation in a fixed cell, 6 runs (32 atoms, 54 k-points): from 23 s (1 step) to 58 s (3 steps) on 16 vCPUs (AMD EPYC), summing to 4.5 min.", "r²SCAN+rVV10 single point with band energies, 3 runs (32 atoms, 12 k-points, bands at 21 k-points): 17 to 20 s each on 16 vCPUs (AMD EPYC), summing to 57 s.", "Together these used 87 vCPU-minutes."]}}